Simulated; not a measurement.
{"formula": "KCl", "space_group": "Fm-3m", "property": "the electronic permittivity and Born charges in a chosen functional, on the same structure", "method": {"name": "the electrons' response, starting from the crystal as relaxed in r²SCAN+rVV10", "program": "our DFT code", "settings": {"functional": "hse06"}, "run_in": "HSE06", "as_run": ["Our DFT code calculated the response to a field by perturbation theory in HSE06, on the structure from r²SCAN+rVV10."], "by_quantity": ["birefringence: HSE06, on the structure from r²SCAN+rVV10, of the electrons alone, at long wavelengths; in size", "electronic permittivity: HSE06, on the structure from r²SCAN+rVV10", "refractive index: HSE06, on the structure from r²SCAN+rVV10, of the electrons alone, at long wavelengths"], "in_general": "Perturbation theory in the chosen functional, with no U, gives the electrons' response to a uniform field, with local fields and exchange and correlation. The structure and magnetic order stay the ground state's, so a difference between functionals is the electrons' alone. Against about 20 crystals' measurements, the mean permittivity in PBEsol was typically 10% high, in r²SCAN 4% high and in HSE06 2% off, more at narrow gaps. Our DFT code, or in a repeat VASP, gives the permittivity and the Born charges, and our own scripts impose the crystal's symmetry and the charges' sum rule, and take square roots for the indices."}, "notes": ["Our DFT code calculated the response to a field by perturbation theory in HSE06, on the structure from r²SCAN+rVV10."], "structure": {"cell": {"a": 6.234}, "sites": [["K", "4a", 0, 0, 0], ["Cl", "4b", 0.5, 0.5, 0.5]], "relaxed_in": "r²SCAN+rVV10", "starting_structure": "a measured one from the Crystallography Open Database"}, "values": {"electronic_permittivity_in_HSE06": 2.25, "refractive_index_in_HSE06": 1.498, "birefringence_in_HSE06": 0}, "notes_on_the_results": {"notes": ["Electronic permittivity ε∞, with the ions held: 2.25. Well below the gap and above the vibrations, the mean gives a refractive index of 1.498.", "Born charges in e, as means over directions: K +1.12, Cl −1.12."]}, "run_times": {"this_calculation": ["Our DFT code, HSE06 single point (2 atoms, 4×4×4 k-mesh): 8 s on 16 vCPUs (Intel Xeon).", "Our DFT code, HSE06 DFPT permittivity and Born charges with their ground state (2 atoms, 4×4×4 k-mesh, 4×4×4 k-mesh for the field's response in a reduced basis, 3×3×3 k-mesh for the exact exchange in that response): 45 s on 16 vCPUs (Intel Xeon).", "Together these used 14 vCPU-minutes."]}}